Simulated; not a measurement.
{"formula": "LaMnGe2", "space_group": "P2_1/m", "property": "relaxed structure and formation energy", "method": {"name": "r²SCAN", "program": "dft", "known_error": "On magnetic metals in our tests, it missed measured formation enthalpies by 0.08 eV per atom and volumes by 2% on average. Its competing phases and elements may have used any of our builds. Put on one zero, their energies agreed within 0.13 meV per atom in nine of ten, but about one magnetic run in fifty ended in another state."}, "notes": ["A learned potential took the relaxation's first steps, and DFT finished it. No distortion of lower symmetry was looked for, except any that an order of spins or orbitals brings, so the crystal may be unstable against one.", "The hull is built from a list of measured and predicted phases of these elements, in the same method. Most of those were relaxed by a learned potential and then loosely by DFT, which in a few left the potential's cell as it was.", "In our tests the cohesive energies of 22 transition metals missed by 0.4 eV per atom on average, and a compound carries its elements' errors in proportion.", "The states at the Fermi level are averaged over about 0.1 eV.", "A label such as Ge1 counts that element's sites, in the structure's order.", "The formation energy is relative to double hcp La, antiferromagnetic δ-Mn (lower in r²SCAN than its usual form) and diamond Ge.", "A non-collinear magnetic order, of which none was calculated, may be lower.", "r²SCAN can give a metal moments that are too large, or that the real one lacks, and can choose the wrong order."], "structure": {"cell": {"a": 4.57, "b": 4.424, "c": 8.746, "beta": 104.34}, "sites": [["La", "2e", 0.0999, 0.25, 0.2091], ["Mn", "2e", 0.3422, 0.25, 0.6284], ["Ge", "2e", 0.465, 0.25, 0.9217], ["Ge", "2e", 0.7795, 0.25, 0.5065]], "relaxed_in": "r²SCAN", "before_relaxation": {"source": "a calculated one from the Alexandria database", "space_group": "Cmcm", "cell": {"a": 4.481, "b": 16.667, "c": 4.48}, "sites": [["La", "4c", 0, 0.1058, 0.25], ["Mn", "4c", 0, 0.31, 0.25], ["Ge", "4c", 0, 0.455, 0.25], ["Ge", "4c", 0, 0.7475, 0.25]]}}, "values": {"formation_energy_eV_per_atom": -0.629, "energy_above_hull_meV_per_atom": 66, "cohesive_energy_eV_per_atom": 4.36, "band_gap_eV": 0.0, "states_at_fermi_level_per_eV_per_atom": 0.53, "unenhanced_sommerfeld_coefficient_mJ_per_K2_per_mol_of_atoms": 1.25, "density_g_per_cm3": 6.57, "volume_Å3_per_atom": 21.42, "magnetic_order": "antiferromagnetic", "kind_of_order_is_decided_in_this_method": true, "net_moment_μB_per_formula_unit": 0.0, "dimensions_of_bonding": 3, "is_polar": false, "nearest_neighbours_Å": {"Mn–Ge": 2.49, "La–Ge": 3.27}, "neighbours": {"La": "10 Ge at 3.27 to 3.52 Å and 5 Mn (2 at 3.41, 2 at 3.52 and 1 at 3.56 Å)", "Mn": "5 Ge (2 at 2.49, 2 at 2.50 and 1 at 2.53 Å) and 5 La (2 at 3.41, 2 at 3.52 and 1 at 3.56 Å)", "Ge1": "1 Mn at 2.49 Å, 2 Ge at 2.58 Å and 6 La (2 at 3.34, 2 at 3.36 and 2 at 3.38 Å)", "Ge2": "4 Mn (1 at 2.49, 2 at 2.50 and 1 at 2.53 Å), 4 Ge (2 at 3.01 and 2 at 3.36 Å) and 4 La (2 at 3.27, 1 at 3.29 and 1 at 3.52 Å)"}, "shortest_distances_of_other_pairs_Å": {"Mn–Mn": 3.69}, "lowest_mixture_of_other_formulas": [{"formula": "LaMn2Ge2", "space_group": "I4/mmm", "share_of_atoms": 0.625, "formation_energy_eV_per_atom": -0.653, "structure_is_from": "the Materials Project"}, {"formula": "La6Ge11", "space_group": "P2_1/c", "share_of_atoms": 0.354, "formation_energy_eV_per_atom": -0.808, "structure_is_from": "the Materials Project"}, {"formula": "Ge", "share_of_atoms": 0.021}], "energy_above_that_mixture_meV_per_atom": 66}, "notes_on_the_results": {"notes": ["The crystal's relaxation began in space group Cmcm with 8 atoms in the primitive cell, and didn't keep that symmetry.", "Another structure of this formula, one from Alexandria in space group Pnma, lies 18 meV per atom below the crystal. That structure has a formation energy of −0.647 eV per atom and 21.1 Å³ per atom, and is listed with 16 atoms in its primitive cell. On its own mesh of k-points, that structure's gap is zero in r²SCAN."]}, "run_times": {"relaxation_and_ground_state": ["The learned potential PET-OMat, first guess at the structure, which DFT may not use (8 atoms): 12 s on 4 vCPUs (AMD EPYC).", "r²SCAN single point, 4 runs (8 atoms, spin-polarised): from 11 s (75 k-points) to 31 s (280 k-points, light settings) on 4 vCPUs (AMD EPYC), summing to 77 s.", "r²SCAN single point, 10 runs (spin-polarised): from 11 s (16 atoms, 140 k-points, light settings) to 30 s (16 atoms, 288 k-points) on 16 vCPUs (AMD EPYC), summing to 2.8 min.", "r²SCAN relaxation, 3 runs (spin-polarised): from 21 s (8 atoms, 224 k-points, 7 steps) to 46 s (16 atoms, 120 k-points, 8 steps) on 16 vCPUs (AMD EPYC), summing to 91 s.", "r²SCAN single point with band energies (16 atoms, 288 k-points, bands at 211 k-points, spin-polarised): 58 s on 16 vCPUs (AMD EPYC).", "Together these used 91 vCPU-minutes."]}}